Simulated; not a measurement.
{"reaction": "[B(H₃SiO₄)(OH)₂] + H₂O ⇌ [B(H₃SiO₄)(OH)₃]⁻ + H⁺", "what": "Loss of a proton from B(III) with 1 × silicate, at a net charge of 0", "ligand": {"name": "silicate", "as_a_neutral_molecule": "H₄SiO₄", "SMILES_without_its_movable_protons,_and_with_its_donors_numbered": "[O-:1][Si]([O-:2])([O-:3])[O-:4]"}, "about": "An equilibrium in water at 25 °C and infinite dilution, of the sort that decides what wet etches, cleans and polishes dissolve and keep in solution. A complex here has one central atom, and is given in its lowest form found, with whatever number of bound waters that has. Ions and ligands are crossed to fill series, so many of these species would really precipitate, polymerise or react further, or form too slowly to be seen, and none of that is considered.", "series": ["Loss of a proton from M(III) with 1 × silicate, at a net charge of 0", "Loss of a proton from B(III) with 1 × L, at a net charge of 0", "Loss of a proton from B(III) with n × silicate, at a net charge of 0", "Loss of a proton from B(III) with 1 × silicate, at a net charge of q"], "method": {"solvent": "There are two models of the water, both inside a continuum. The fuller one gives each solute 12 explicit outer waters, beyond any that are bound to its centre. The other has no outer waters. The continuum has no hydrogen bonds, and hydrates small or highly charged ions too weakly, so without outer waters a reaction that neutralises charge is often too favourable by many powers of ten.", "structures": "The learned potential OrbMol-v2, with a cheap continuum and corrections from DFT, searched the number of bound waters, the donors, the protons' places, the shape and the conformation. The lowest forms were then relaxed in B3LYP-D4 by PySCF, in C-PCM water with SMD's radii, with def2-SVP on H to F, def2-TZVP on heavier atoms (less the main groups' f functions), and diffuse functions on N, chalcogens and halogens. They were ranked by their free energy in ωB97M-V, the main method, less 8 kJ/mol for each bound water, which is our estimate of its gain from outer waters. The lowest was given outer waters, as were any close second and any likely form with one or two more bound waters, which may last only among outer ones. The lowest of those was then taken, by that method and the potential's vibrations, or by DFT's own where those were in doubt. It's used in every method. The model with no outer waters uses the form from which that cluster was begun, which needn't be its own lowest. Except under its clusters, a species is described below as it is with no outer waters.", "outer_waters": "The learned potential searched about 250 arrangements of the outer waters on that form, and B3LYP-D4 relaxed the whole of the likeliest cluster in which the solute keeps its protons and ligands. Its vibrations are from one-sided differences of DFT's forces, less the potential's estimate of their anharmonic error. A solute X has the chemical potential of X(H₂O)₁₂, less that of (H₂O)₁₂ at a twelfth of the liquid's concentration. One minimum so stands for the liquid's many arrangements. Bound waters may come off as it relaxes, which leaves more than 12 outer ones, and those further ones are subtracted at water's own chemical potential. The solute's conformation isn't searched again among the waters, so it may keep an inner hydrogen bond that they would really open. A free ligand, or an ion with only water's ligands, usually has the mean of two or three independent searches. Any CCSD(T) value with outer waters is ωB97M-V's, plus what CCSD(T) changes in the reaction without them, in which each proton is for this counted as H₃O⁺ less H₂O. There is none if a species has another form among the waters.", "free_energies": "All methods share the terms for nuclear motion: a rigid rotor with B3LYP-D4's unscaled harmonic vibrations, from differences of its forces, with Grimme's free-rotor entropy for modes under about 100 cm⁻¹. Small imaginary wavenumbers, which waters' nearly free turns often give, count as real. The terms include the spin's multiplicity and the symmetry number, which for a complex and its clusters is that of its donors on the nearest ideal polyhedron, halved if it's chiral and its ligand isn't. A linear complex has the whole molecule's, if that is larger. Other forms, conformers and orbital degeneracy aren't counted. Solutes are at 1 mol/L, and water is the pure liquid.", "energies": "Final energies are single points by PySCF, in the def2-TZVPD basis with density fitting, in SMD's continuum of water at 25 °C, with SMD18's radii for Br and I and at least 2 Å for each metal. Elements past Kr have def2's scalar-relativistic core potentials, and there is no other relativity, no spin–orbit coupling and no counterpoise correction. The second continuum is C-PCM, with 1.2 times the van der Waals radii (1.32 Å for H, and at least 2.4 Å for metals) and no surface tensions. The values in a vacuum are on the same structures. There most ions with two or more negative charges don't bind their last electrons, which only the basis holds in. CCSD(T) is a composite estimate of its basis limit in a vacuum, with ωB97M-V's solvation energy added: Hartree–Fock in quadruple zeta, MP2's correlation extrapolated from triple and quadruple zeta (both by PySCF), and Psi4's DLPNO-CCSD(T) less its local MP2 in triple zeta, with its normal cut-offs, but for a tight one on pairs and looser ones on triples. The bases are jun-cc-pV(n+d)Z for H, B to F and Al to Cl, cc-pwCVnZ for the d block, and aug-cc-pwCVnZ less its highest diffuse shell for the heavier p block, with core potentials from Cu on. The d block's outer cores and the heavier p block's d shells are correlated, and other cores are frozen. On 14 small reactions of ours, the local approximation was 0.014 eV (0.6% of their mean size) from canonical CCSD(T) on average, and at most 0.04 eV (3%), and bound every complex a little too weakly.", "water": "With outer waters, a water molecule's chemical potential is the step from (H₂O)₁₂ to (H₂O)₁₃, by the means of about 16 searches of each. Without them, it's that of one molecule in the continuum, at 55.34 mol/L.", "protons": "With outer waters, the proton's chemical potential is calculated, as the step from (H₂O)₁₂ to H⁺(H₂O)₁₂. Without them it isn't calculated: its hydration free energy is −1112.5 kJ/mol, which Tissandier and colleagues derived from measurements (as given by Kelly, Cramer and Truhlar, J. Phys. Chem. B 111, 408).", "properties": "Charges, spins and Wiberg's bond orders are of ωB97M-V's orbitals in SMD, in intrinsic atomic orbitals that are built on the free atoms' Hartree–Fock orbitals. The frontier levels are that calculation's too, where the lowest empty one is often a diffuse state, and the dipole is about the centre of mass.", "tests": "Of 464 species that were searched again with twice the starts, 13 came out over 14 kJ/mol lower with outer waters, which is 2.5 powers of ten in a constant, and 13 as much higher. The largest fall was 25 kJ/mol. Of 925 searches of outer waters on ions that had several, 1 ended over 25 kJ/mol above their middle one, or the lower of two. Such a stray is left out, but wouldn't be noticed in a complex with a ligand, which nearly always has only one. In 189 reactions with no outer waters, ωB97M-V/def2-QZVPPD was 2.9 kJ/mol from the main method on average (4.2% of their free energies' mean size). In 189 reactions with no outer waters, ωB97M-V by Psi4 was 0.9 kJ/mol from the main method on average (1.3% of their free energies' mean size).", "runs": "The runs below include those on rival forms, whose warnings needn't apply to the forms that are used."}, "results": [{"model": "with 12 outer waters", "equation": "[B(H₃SiO₄)(OH)₂] + H₂O ⇌ [B(H₃SiO₄)(OH)₃]⁻ + H⁺", "known_error": "Against 183 pKa values of complexes and oxoacids that were measured, or follow from measured constants, ωB97M-V's values with 12 outer waters were 1.6 powers of ten off on average (26% of their mean size), with a mean error of −0.3. The other methods' average misses were: PBE0-D3(BJ) 2.2, r²SCAN-D4 2.6, CCSD(T) 2.1 (on 81). Between like-charged cases that differ only in the ion or the ligand, the 1548 changes were off by 55% of their measured mean size, and 90% of the 1221 of a power of ten or more had the right sign. Within one oxidation state, the 563 changes were off by 80% of their measured mean size, and 85% of the 362 of a power of ten or more had the right sign. The check of ωB97M-V, whose marks were 2 powers of ten, 50% and 85%, was missed. For the 50 with this case's charges, the mean error was −1.0, with a standard deviation of 2.2. For the 2 with this ligand, the mean error was +1.0. Too few have this ion to give an error for those.", "scatter": "Independent searches of one solute's outer waters scatter by about 6 kJ/mol, which here is a standard deviation of about 1.4 in the value.", "pKa": {"ωB97M-V": 6.6, "PBE0-D3(BJ)": 6.7, "r²SCAN-D4": 6.0, "CCSD(T)": 7.6}, "agreement": "The 4 methods agree in sign, and span 1.6, or 24% of ωB97M-V's value. They share the structures and the model of the water, whose errors aren't in that spread."}, {"model": "with no outer waters", "equation": "[B(H₃SiO₄)(OH)₂] + H₂O ⇌ [B(H₃SiO₄)(OH)₃]⁻ + H⁺", "known_error": "Against 184 pKa values of complexes and oxoacids that were measured, or follow from measured constants, ωB97M-V's values with no outer waters were 3.7 powers of ten off on average (61% of their mean size), with a mean error of −1.6. The other methods' average misses were: PBE0-D3(BJ) 3.7, r²SCAN-D4 3.6, LC-ωPBE-D3(BJ) 3.8, CCSD(T) 4.3 (on 98). Between like-charged cases that differ only in the ion or the ligand, the 1583 changes were off by 91% of their measured mean size, and 87% of the 1256 of a power of ten or more had the right sign. Within one oxidation state, the 564 changes were off by 118% of their measured mean size, and 85% of the 363 of a power of ten or more had the right sign. The check of ωB97M-V, whose marks were 2 powers of ten, 50% and 85%, was missed. For the 51 with this case's charges, the mean error was −1.4, with a standard deviation of 3.9. For the 2 with this ligand, the mean error was +2.7. Too few have this ion to give an error for those.", "pKa": {"ωB97M-V": 8.8, "PBE0-D3(BJ)": 11.6, "r²SCAN-D4": 10.2, "LC-ωPBE-D3(BJ)": 11.3, "CCSD(T)": 11.5}, "agreement": "The 5 methods agree in sign, and span 2.8, or 32% of ωB97M-V's value. They share the structures and the model of the water, whose errors aren't in that spread.", "in_another_continuum": {"ωB97M-V in C-PCM": 10.6}}], "free_energy's_parts_kJ_per_mol": {"ωB97M-V energy in a vacuum": 1367.4, "ωB97M-V SMD solvation": -192.3, "the protons' cited hydration": -1112.5, "B3LYP-D4 nuclear motion, with spin and symmetry": -12.2, "total with no outer waters": 50.4, "ωB97M-V change to the model with outer waters": -12.8, "total with 12 outer waters": 37.6}, "species": [{"species": "[B(H₃SiO₄)(OH)₂]", "spin": "singlet", "coordination_number": 3, "shape": "trigonal planar", "bonds_to_the_centre": [{"donor": "O of H₃SiO₄", "B3LYP-D4_lengths_Å": [1.374], "ωB97M-V_bond_orders": [0.94]}, {"donor": "OH", "B3LYP-D4_lengths_Å": [1.367, 1.369], "ωB97M-V_bond_orders": [1.01, 1.0]}], "ωB97M-V_charges_e": {"B": 0.99, "H₃SiO₄": -0.36, "OH, on average": -0.32}, "the_ligands'_movable_protons_are_on": {"O": 3}, "most_positive_proton": {"on": "O", "ωB97M-V_charge_e": 0.428, "B3LYP-D4_bond_length_Å": 0.969}, "ωB97M-V_levels_eV": {"highest filled": -11.567, "lowest empty": 0.49}, "ωB97M-V_dipole_D": 1.95, "ωB97M-V_SMD_solvation_energy_kJ_per_mol": -81.9, "CCSD_T1_diagnostic": 0.0115, "B3LYP-D4_zero_point_energy_kJ_per_mol": 213.3, "symmetry_number": 2, "searched": {"relaxations by the learned potential": 220, "constitutions ranked by DFT": 8, "forms that DFT began to relax": 8}, "B3LYP-D4_harmonic_wavenumbers_cm⁻¹": "32 70 78 154 244 282 292 304 319 348 376 417 420 472 511 657 692 775 791 830 862 930 957 971 1005 1074 1376 1381 3802 3804 3805 3812 3814", "B3LYP-D4_atoms_Å": "B 0.000 0.000 0.000; O -0.444 -1.092 -0.707; Si -1.882 -1.844 -0.897; O -2.198 -2.521 0.558; O -3.064 -0.845 -1.414; O -1.772 -2.923 -2.113; O -0.899 0.728 0.731; O 1.319 0.359 -0.031; H 1.860 -0.224 -0.584; H -0.506 1.484 1.194; H -3.361 -0.132 -0.829; H -1.131 -3.646 -2.044; H -3.016 -3.029 0.672", "its_clusters_with_outer_waters": [{"hydrogen_bonds_given_to_the_outer_waters": 5, "hydrogen_bonds_taken_from_them": 5, "ωB97M-V_charge_on_them_e": 0.19, "B3LYP-D4_bonds_to_the_centre_Å": {"O of H₃SiO₄": [1.375], "OH": [1.367, 1.37]}, "ωB97M-V_chemical_potential_less_that_with_no_outer_waters_kJ_per_mol": 0.6}], "the_first_cluster's_B3LYP-D4_atoms_Å": "B 0.000 0.000 0.000; O -0.823 -1.044 -0.349; Si -2.328 -1.599 -0.048; O -2.515 -1.517 1.581; O -3.473 -0.759 -0.840; O -2.450 -3.132 -0.590; O -0.543 1.213 0.322; O 1.357 -0.190 -0.005; H 1.591 -1.151 -0.006; H 0.043 1.818 0.839; H -3.521 0.208 -0.609; H -1.677 -3.724 -0.359; H -3.253 -2.060 2.013; O -3.279 1.815 0.007; H -3.499 1.653 0.953; H -2.298 1.786 0.014; O -1.136 1.710 3.885; H -1.064 2.108 4.766; H -0.433 2.135 3.336; O 0.844 2.593 2.205; H 1.620 1.986 2.332; H 1.202 3.493 2.170; O 1.851 -1.801 3.102; H 2.142 -2.349 3.846; H 0.911 -1.535 3.310; O -0.660 -1.036 3.584; H -1.270 -1.248 2.843; H -0.785 -0.074 3.741; O -0.313 -4.542 0.149; H -0.020 -5.211 -0.489; H 0.466 -3.946 0.277; O -3.496 0.898 2.633; H -2.759 1.297 3.149; H -3.106 0.070 2.277; O -5.780 -0.500 3.390; H -5.022 0.099 3.192; H -6.502 -0.186 2.824; O 2.796 0.705 2.213; H 2.580 -0.098 2.735; H 2.440 0.468 1.329; O -4.473 -2.840 2.674; H -5.085 -2.091 2.868; H -4.830 -3.316 1.889; O -4.890 -4.251 0.310; H -5.586 -3.964 -0.301; H -4.053 -3.935 -0.096; O 1.820 -2.814 0.567; H 2.676 -3.220 0.361; H 1.874 -2.552 1.524"}, {"species": "[B(H₃SiO₄)(OH)₃]⁻", "spin": "singlet", "coordination_number": 4, "shape": "tetrahedral", "bonds_to_the_centre": [{"donor": "O of H₃SiO₄", "B3LYP-D4_lengths_Å": [1.488], "ωB97M-V_bond_orders": [0.73]}, {"donor": "OH", "B3LYP-D4_lengths_Å": [1.467, 1.471, 1.498], "ωB97M-V_bond_orders": [0.81, 0.79, 0.73]}], "ωB97M-V_charges_e": {"B": 0.88, "H₃SiO₄": -0.55, "OH, on average": -0.44}, "the_ligands'_movable_protons_are_on": {"O": 3}, "most_positive_proton": {"on": "O", "ωB97M-V_charge_e": 0.419, "B3LYP-D4_bond_length_Å": 0.968}, "ωB97M-V_levels_eV": {"highest filled": -10.129, "lowest empty": 0.655}, "ωB97M-V_dipole_D": 3.79, "ωB97M-V_SMD_solvation_energy_kJ_per_mol": -305.0, "CCSD_T1_diagnostic": 0.012, "B3LYP-D4_zero_point_energy_kJ_per_mol": 247.9, "symmetry_number": 3, "searched": {"relaxations by the learned potential": 220, "constitutions ranked by DFT": 11, "forms that DFT began to relax": 9}, "other_forms": [{"form": "[B(H₂SiO₄)(OH)₂]⁻", "spin": "singlet", "shape": "trigonal planar", "donors": {"O of H₂SiO₄": 1, "OH": 2}, "the_ligands'_movable_protons_are_on": {"O": 2}, "free_energy_above_it_with_no_outer_waters_kJ_per_mol": {"ωB97M-V": 4.1, "PBE0-D3(BJ)": 1.3, "r²SCAN-D4": 2.7, "LC-ωPBE-D3(BJ)": 5.3}}, {"form": "[BO(H₃SiO₄)(OH)]⁻", "spin": "singlet", "shape": "trigonal planar", "donors": {"O of H₃SiO₄": 1, "OH": 1, "O": 1}, "the_ligands'_movable_protons_are_on": {"O": 3}, "free_energy_above_it_with_no_outer_waters_kJ_per_mol": {"ωB97M-V": 12.5, "PBE0-D3(BJ)": 8.5, "r²SCAN-D4": 9.7, "LC-ωPBE-D3(BJ)": 12.7}}], "B3LYP-D4_harmonic_wavenumbers_cm⁻¹": "45 54 105 176 194 246 254 273 289 301 326 352 374 409 420 469 507 540 675 722 768 795 840 868 883 892 929 939 985 1006 1092 1125 1152 3333 3813 3817 3821 3823 3828", "B3LYP-D4_atoms_Å": "B 0.000 0.000 0.000; O 1.293 -0.593 0.436; Si 2.764 0.006 0.150; O 3.914 -1.166 0.101; O 3.354 0.943 1.368; O 2.705 0.848 -1.264; O -1.013 -1.037 0.231; O 0.048 0.394 -1.445; O -0.206 1.232 0.778; H 3.831 -1.845 -0.585; H 2.810 1.696 1.642; H -1.891 -0.710 -0.007; H 1.772 0.834 -1.601; H -0.073 -0.387 -2.004; H -0.963 1.728 0.438", "its_clusters_with_outer_waters": [{"hydrogen_bonds_given_to_the_outer_waters": 5, "hydrogen_bonds_taken_from_them": 6, "ωB97M-V_charge_on_them_e": -0.14, "B3LYP-D4_bonds_to_the_centre_Å": {"O of H₃SiO₄": [1.476], "OH": [1.47, 1.48, 1.491]}, "ωB97M-V_chemical_potential_less_that_with_no_outer_waters_kJ_per_mol": -10.3}], "the_first_cluster's_B3LYP-D4_atoms_Å": "B 0.000 0.000 0.000; O 1.246 0.007 0.791; Si 2.594 0.857 0.548; O 3.760 -0.053 -0.179; O 3.279 1.344 1.950; O 2.257 2.194 -0.363; O -0.541 -1.372 0.123; O 0.272 0.362 -1.421; O -0.902 1.019 0.557; H 3.428 -0.565 -0.964; H 2.659 1.749 2.623; H -1.455 -1.457 -0.225; H 1.539 2.009 -1.000; H 0.887 -0.271 -1.835; H -1.772 1.048 0.116; O 1.248 -3.250 -0.645; H 0.552 -2.608 -0.346; H 1.792 -3.431 0.158; O -3.266 -1.652 -0.534; H -3.436 -0.695 -0.674; H -3.503 -1.819 0.408; O -3.703 -2.176 2.183; H -4.244 -1.500 2.618; H -2.774 -1.998 2.486; O -3.344 1.089 -0.952; H -2.841 1.239 -1.794; H -4.074 1.725 -0.950; O 1.566 2.358 3.718; H 1.832 2.124 4.621; H 0.698 1.897 3.575; O 4.905 -2.014 1.433; H 4.550 -1.352 0.798; H 5.006 -1.488 2.259; O 4.929 -0.194 3.545; H 5.777 0.265 3.641; H 4.376 0.405 2.989; O 2.782 -3.710 1.619; H 3.139 -4.610 1.656; H 3.579 -3.118 1.583; O 2.484 -1.404 -2.125; H 2.088 -2.180 -1.635; H 2.869 -1.760 -2.940; O -0.783 1.073 3.193; H -1.563 1.523 3.550; H -0.885 1.102 2.193; O -1.650 1.220 -3.055; H -0.897 0.910 -2.475; H -1.399 2.109 -3.346; O -1.068 -1.734 2.781; H -0.984 -0.813 3.106; H -0.812 -1.657 1.825"}], "run_times": ["a search by a learned potential (OrbMol-v2, with a cheap continuum), with single points and forces by B3LYP-D4 in C-PCM water in PySCF, 2 runs (15 to 16 atoms): 197 to 198 s each on 16 vCPUs (AMD EPYC).", "relaxation of the likeliest forms by B3LYP-D4 in C-PCM water, in PySCF, 2 runs (15 to 16 atoms): 260 to 405 s each on 8 vCPUs (AMD EPYC).", "a search by a learned potential (OrbMol-v2, with a cheap continuum), with single points by B3LYP-D4 in C-PCM water in PySCF (3 atoms): 18 s on 8 vCPUs (AMD EPYC).", "relaxation of the likeliest forms by B3LYP-D4 in C-PCM water, in PySCF (3 atoms): 17 s on 4 vCPUs (AMD EPYC).", "vibrations by B3LYP-D4 in C-PCM water, in PySCF, 3 runs (3 to 12 atoms): 5 to 245 s each on 4 vCPUs (AMD EPYC).", "def2-TZVPD single points in PySCF, in four functionals in SMD water, and in ωB97M-V also in C-PCM and a vacuum, 9 runs (3 to 15 atoms): 11 to 338 s each on 4 vCPUs (AMD EPYC).", "vibrations by B3LYP-D4 in C-PCM water, in PySCF, 2 runs (13 to 15 atoms): 69 to 197 s each on 16 vCPUs (AMD EPYC, Intel Xeon).", "a search for forms with more bound waters by a learned potential (OrbMol-v2, with a cheap continuum), with single points by B3LYP-D4 in C-PCM water in PySCF (16 atoms): 34 s on 8 vCPUs (AMD EPYC).", "a search of outer waters by a learned potential (OrbMol-v2, with a cheap continuum), 2 runs (49 to 51 atoms): 835 to 992 s each on 32 vCPUs (AMD EPYC).", "relaxation with outer waters by B3LYP-D4 in C-PCM water, in PySCF, 2 runs (49 to 51 atoms): 379 to 584 s each on 16 vCPUs (AMD EPYC, Intel Xeon).", "vibrations with outer waters by B3LYP-D4 in C-PCM water, in PySCF, 4 runs (49 to 51 atoms): 1,201 to 1,687 s each on 32 vCPUs (AMD EPYC, Intel Xeon).", "def2-TZVPD single points in PySCF, in three functionals in SMD water, 2 runs (49 to 51 atoms): 746 to 1,176 s each on 16 vCPUs (AMD EPYC, Intel Xeon)."]}